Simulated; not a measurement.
{"formula": "RuPd3As2", "space_group": "Ibam", "property": "plasma frequency and Fermi velocity", "method": {"name": "r²SCAN", "program": "The DFT code and BoltzTraP2 26.3.1", "known_error": "In our tests on 28 metals, its plasma frequencies missed the measured ones by 13% in the median and were mostly too high, most of all in the magnets Fe and FeSn, at 1.7 and 2.6 times the measured."}, "notes": ["BoltzTraP2 interpolated the bands from 503 irreducible k-points. The sums over the Fermi surface are at 300 K, without spin–orbit coupling. The plasma frequency is Drude's, unscreened. All electrons are taken to have one mean free path λ, which isn't calculated. Correlations that make electrons heavier are left out."], "values": {"plasma_frequency_eV": 2.34, "rms_fermi_velocity_1e5_m_per_s": 5.11, "resistivity_times_mean_free_path_1e-16_ohm_m2": 47.9, "lowest_plasma_frequency_eV": 2.12, "highest_plasma_frequency_eV": 2.5, "resistivity_times_mean_free_path_along_best_axis_1e-16_ohm_m2": 43.2, "resistivity_times_mean_free_path_along_worst_axis_1e-16_ohm_m2": 57.6}, "structure": {"cell": {"a": 5.508, "b": 12.372, "c": 5.598}, "sites": [["Ru", "4a", 0, 0, 0.25], ["Pd", "4b", 0.5, 0, 0.25], ["Pd", "8j", 0.2466, 0.1842, 0], ["As", "8j", 0.2243, 0.8778, 0]], "relaxed_in": "r²SCAN", "starting_structure": "a calculated one from the Alexandria database"}, "ground_state": {"method": "r²SCAN", "program": "dft", "energy_above_hull_meV_per_atom": 0, "magnetic_order": "none"}, "notes_on_the_results": {"notes": ["The plasma frequency is 2.50 eV along c, 2.37 along b and 2.12 along a, with a root mean square of 2.34. On their own k-mesh, these sums have 0.13 states per eV and atom at the Fermi level.", "The resistivity times λ is 43.2 × 10⁻¹⁶ Ω m² along c, 45.2 along b and 57.6 along a, with a harmonic mean of 47.9."]}, "run_times": {"this_property": ["r²SCAN single point with band energies, 5 runs (12 atoms, 245 k-points): from 14 s (bands at 77 k-points) to 36 s (bands at 320 k-points) on 16 vCPUs (AMD EPYC), summing to 2.2 min.", "BoltzTraP2, band interpolation and Boltzmann transport, 3 runs (12 atoms, 7 bands): from 5 s (77 irreducible k-points) to 5 s (503 irreducible k-points) on 4 vCPUs (AMD EPYC), summing to 15 s.", "Together these used 36 vCPU-minutes."]}}